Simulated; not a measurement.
{"formula": "Co6Be5Ge", "space_group": "Cmmm", "property": "relaxed structure and formation energy", "method": {"name": "r²SCAN", "program": "dft", "known_error": "On alloys and other crystals with few anions or none in our tests, it missed measured formation enthalpies by 0.05 eV per atom and volumes by 1.5% on average. Its competing phases and elements may have used any of our builds. Put on one zero, their energies agreed within 0.13 meV per atom in nine of ten, but about one magnetic run in fifty ended in another state."}, "notes": ["A learned potential took the relaxation's first steps, and DFT finished it. No distortion of lower symmetry was looked for, except any that an order of spins or orbitals brings, so the crystal may be unstable against one.", "The hull is built from a list of measured and predicted phases of these elements, in the same method. Most of those were relaxed by a learned potential and then loosely by DFT, which in a few left the potential's cell as it was.", "In our tests the cohesive energies of 22 transition metals missed by 0.4 eV per atom on average, and a compound carries its elements' errors in proportion.", "The states at the Fermi level are averaged over about 0.1 eV.", "A label such as Co1 counts that element's sites, in the structure's order.", "The formation energy is relative to ferromagnetic fcc Co (lower in r²SCAN than its usual form), hcp Be and diamond Ge.", "Our list of phases has no other structure of this formula, so none was compared.", "r²SCAN puts the magnetic metals Cr, Fe and Co too low in energy beside many of their compounds, so one that has been made can seem unstable, most of all where that element is among its competing phases. In our tests, the formation energies of CoSb, Co₂P, Zr₂Co, HfCo₂, FeGe, FeSi and Cr₃Si lay about 0.1 to 0.2 eV per atom above measured ones, but those of Pt's alloys with Cr or Fe (CrPt₃, FePt, FePt₃ and Fe₃Pt) lay about as far below."], "values": {"formation_energy_eV_per_atom": -0.192, "energy_above_hull_meV_per_atom": 3, "cohesive_energy_eV_per_atom": 4.46, "band_gap_eV": 0.0, "states_at_fermi_level_per_eV_per_atom": 0.48, "unenhanced_sommerfeld_coefficient_mJ_per_K2_per_mol_of_atoms": 1.14, "density_g_per_cm3": 7.22, "volume_Å3_per_atom": 9.03, "magnetic_order": "none", "dimensions_of_bonding": 3, "is_polar": false, "nearest_neighbours_Å": {"Co–Be": 2.22, "Co–Ge": 2.31}, "neighbours": {"Co1": "6 Be (2 at 2.23, 2 at 2.24 and 2 at 2.34 Å), 2 Ge at 2.31 Å and 6 Co (1 at 2.52, 4 at 2.65 and 1 at 2.74 Å)", "Co2": "7 Be at 2.22 to 2.29 Å, 1 Ge at 2.32 Å and 6 Co at 2.56 to 2.70 Å", "Be1": "8 Co (4 at 2.24 and 4 at 2.29 Å), 4 Be at 2.61 Å and 2 Ge at 2.63 Å", "Be2": "8 Co (4 at 2.23 and 4 at 2.25 Å) and 6 Be (2 at 2.61, 2 at 2.63 and 2 at 2.65 Å)", "Be3": "8 Co (2 at 2.22, 4 at 2.29 and 2 at 2.34 Å), 4 Be (2 at 2.56 and 2 at 2.63 Å) and 2 Ge at 2.66 Å", "Ge": "8 Co (4 at 2.31 and 4 at 2.32 Å) and 6 Be (2 at 2.63 and 4 at 2.66 Å)"}, "shortest_distances_of_other_pairs_Å": {"Ge–Ge": 3.71}, "lowest_mixture_of_other_formulas": [{"formula": "Co4Be3Ge", "space_group": "P4/mmm", "share_of_atoms": 0.667, "formation_energy_eV_per_atom": -0.204, "structure_is_from": "Alexandria"}, {"formula": "Co5Be7", "space_group": "Immm", "share_of_atoms": 0.286, "formation_energy_eV_per_atom": -0.209, "structure_is_by_analogy": true}, {"formula": "Co", "share_of_atoms": 0.048}], "energy_above_that_mixture_meV_per_atom": 3}, "structure": {"cell": {"a": 3.711, "b": 11.123, "c": 5.251}, "sites": [["Co", "4k", 0, 0, 0.2395], ["Co", "8n", 0, 0.3297, 0.2433], ["Be", "2b", 0.5, 0, 0], ["Be", "4i", 0, 0.1653, 0], ["Be", "4j", 0, 0.1708, 0.5], ["Ge", "2c", 0.5, 0, 0.5]], "relaxed_in": "r²SCAN", "before_relaxation": {"source": "a calculated one from the Alexandria database", "space_group": "Cmmm", "cell": {"a": 3.742, "b": 11.212, "c": 5.306}, "sites": [["Co", "4k", 0, 0, 0.2385], ["Co", "8n", 0, 0.3291, 0.2427], ["Be", "2b", 0.5, 0, 0], ["Be", "4i", 0, 0.165, 0], ["Be", "4j", 0, 0.1708, 0.5], ["Ge", "2c", 0.5, 0, 0.5]]}}, "notes_on_the_results": {"notes": ["The relaxed crystal is itself among the listed phases, one from Alexandria.", "No lower state came from starting with parallel or opposed spins."]}, "run_times": {"relaxation_and_ground_state": ["The learned potential PET-OMat, first guess at the structure, which DFT may not use (12 atoms): 7 s on 4 vCPUs (AMD EPYC).", "r²SCAN single point, 2 runs (12 atoms): 17 s (72 k-points, spin-polarised) and 17 s (432 k-points, light settings) on 4 vCPUs (Intel Xeon).", "r²SCAN single point, 14 runs: from 7 s (12 atoms, 900 k-points) to 33 s (12 atoms, 432 k-points, spin-polarised, light settings) on 16 vCPUs (Intel Xeon), summing to 4.7 min.", "r²SCAN relaxation (12 atoms, 360 k-points, 6 steps): 15 s on 16 vCPUs (Intel Xeon).", "r²SCAN single point with band energies (12 atoms, 432 k-points, bands at 346 k-points): 13 s on 16 vCPUs (Intel Xeon).", "Together these used 85 vCPU-minutes."]}}